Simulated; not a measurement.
{"formula": "HfPd2Zn3", "space_group": "P6/mmm", "property": "electric field gradients and quadrupole couplings", "method": {"name": "r²SCAN", "program": "our DFT code", "known_error": "In our tests on 74 crystals, 83 quadrupole couplings of various elements lay typically 10% from the measured ones, and within 25% four times in five, though small ones can be far off."}, "notes": ["The gradients are for atoms at rest. Vzz is the tensor's principal value of largest size. A coupling is the size of eQVzz/h, for the isotope's tabulated quadrupole moment Q (Stone, IAEA, INDC(NDS)-0833, 2021).", "Spin–orbit coupling is left out, which can move the gradients at and beside Hf. In our tests it moved some heavy elements' by next to nothing, and Bi's in Bi₂Se₃ by over half.", "The gradient at Pd is what is left of large parts that cancel. In our repeats of gradients over 0.3 × 10²¹ V/m² that passed our other checks, our DFT code's and VASP's sizes differed by over a quarter at 3 of 36 sites of Pd and 12 of 55 of Pt."], "caution": "Some of these results are doubtful; see the notes after them.", "values": {"sites": {"Hf": {"Vzz_1e21_V_per_m2": 32.0, "asymmetry": 0.0, "isotope": "177Hf", "quadrupole_coupling_size_MHz": 2606, "highest_NQR_line_MHz": 558}, "Pd": {"Vzz_1e21_V_per_m2": 1.06, "asymmetry": 0.0, "isotope": "105Pd", "quadrupole_coupling_size_MHz": 16.9, "highest_NQR_line_MHz": 5.08}, "Zn": {"Vzz_1e21_V_per_m2": 5.69, "asymmetry": 0.8, "Vzz_axis": "at right angles to c", "isotope": "67Zn", "quadrupole_coupling_size_MHz": 16.8, "highest_NQR_line_MHz": 4.58}}}, "structure": {"cell": {"a": 5.013, "c": 4.325}, "sites": [["Hf", "1a", 0, 0, 0], ["Pd", "2c", "1/3", "2/3", 0], ["Zn", "3g", 0.5, 0, 0.5]], "relaxed_in": "r²SCAN", "starting_structure": "a calculated one from the Alexandria database"}, "ground_state": {"method": "r²SCAN", "program": "our DFT code", "energy_above_hull_meV_per_atom": 36, "magnetic_order": "none"}, "notes_on_the_results": {"notes": ["At Hf and Pd, a coarser mesh of k-points may change the gradient by up to a quarter, or by 0.04 × 10²¹ V/m² where it is small.", "Where the asymmetry is near 1, Vzz's sign and axis say little."]}, "run_times": {"this_property": ["Our DFT code, r²SCAN single point with electric field gradients, 2 runs (6 atoms): 59 s (4,864 k-points) and 59 s (2,535 k-points) on 4 vCPUs (Intel Xeon)."]}}